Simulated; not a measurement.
{"formula": "CuInTeS", "space_group": "Cc", "property": "vacancy", "of": {"defect": "In vacancy", "ends_as": "Cu on In's site, 4.4 Å from a vacancy of Cu", "charge": 0}, "method": {"name": "r²SCAN+rVV10 supercell, relaxed in a fixed cell", "program": "dft", "known_error": "In 25 pure metals the vacancy's energy was 0.3 eV from the measured one on average and up to 1.1 eV off, and five vacancies other than O's in compounds with a gap were 0.2 to 1.1 eV too low; no alloy or metallic compound was checked, and of magnetic compounds only two oxides, whose O vacancies were 0.3 and 0.9 eV too high."}, "notes": ["It is in a supercell of 64 atoms that repeats every 11.7 Å.", "In the compound the chemical potential of In is at most its element's, and wherever it is lower, the vacancy costs less by as much.", "This functional tends to spread holes that may really be localised, with a distortion and a deep level, and no starting structure was made to localise a single one.", "Only the neutral defect was calculated, though in a crystal with a gap a charged one may cost less.", "The values leave out spin–orbit coupling.", "The remaining notes are on the crystal's structure and ground state.", "r²SCAN+rVV10 puts Cu's and Ag's filled d levels too high, so such a compound's gap is typically 0.6 to 1.1 eV too narrow, and can close."], "structure": {"cell": {"a": 8.259, "b": 8.261, "c": 7.165, "beta": 125.06}, "sites": [["Cu", "4a", 0, 0.0969, 0], ["In", "4a", 0.0433, 0.3608, 0.5004], ["Te", "4a", 0.379, 0.1437, 0.2488], ["S", "4a", 0.4136, 0.3882, 0.7514]], "relaxed_in": "r²SCAN+rVV10", "starting_structure": "a calculated one from the Open Quantum Materials Database"}, "values": {"formation_energy_with_its_atom_put_in_its_element_eV": 1.84, "the_same_with_no_atom_moved_eV": 3.01, "element_as": "fcc In (space group Fm-3m)", "change_of_net_moment_muB": null}, "ground_state": {"method": "r²SCAN+rVV10", "program": "dft", "energy_above_hull_meV_per_atom": 23, "magnetic_order": "none"}, "notes_on_the_results": {"notes": ["Relaxing moves the nearest atoms: 2 S by 0.16 Å inwards; 2 Te by 0.25 Å inwards. One Cu atom moves into the empty site and leaves its own, so the defect is an antisite, 4.4 Å from a vacancy of Cu. The distances that shorten by 0.4 Å or more, to under 3.6 Å, are 1 Cu–Te from 6.65 to 2.61 Å, 1 Cu–S from 5.26 to 2.30 Å and 1 Cu–S from 4.99 to 2.31 Å.", "It has a moment of 0.79 μB. This cell's electrons don't divide between the spins in whole numbers, as a lone defect's would, so its moment is unsure. The crystal's gap in r²SCAN+rVV10 is 0.47 eV, and the vacancy leaves 3.0 holes in the valence band or near it. Electrons or holes crowd the band of so small a cell, and an estimate of that, 0.18 eV, has been taken off the energy. Even so, the vacancy's energy can lie 0.5 eV from a lone one's.", "A learned potential (PET-OMat) gave DFT its first guess, and found no other low minimum by pushing the atoms around this vacancy. Eight further starting structures for DFT had a new bond between two of the vacancy's anions, or one anion moved into the empty site. Those gave no clearly lower form. The potential also relaxed nearby atoms of other elements into the empty site. Only its lowest result was a further starting structure for DFT, with one Cu moved in from 4.4 Å away, though the nearest Cu lies at 3.8 Å. That led to the lowest form. No run began with a new bond between the anions around the site that the Cu left, which might lower the form with the moved Cu. A form with the site still empty could persist behind a barrier, which wasn't calculated. Such a search can miss a still lower form. Also relaxed: the same site from its first guess, 0.61 eV higher (its largest move is Te's 0.38 Å); the same site from a starting structure with bonded anions, 1.50 eV higher (its largest move is Te's 1.00 Å and its shortest new contact is S–Te at 2.61 Å). Part of that comparison is only on the relaxation's coarser k-points."]}, "run_times": {"this_property": ["The learned potential PET-OMat, relaxations of a supercell with a vacancy (63 atoms, 1 defect position): 34 s on 16 vCPUs (AMD EPYC).", "r²SCAN+rVV10 relaxation in a fixed cell, 16 runs (63 atoms, 9 k-points): from 88 s (8 steps) to 4.7 min (16 steps) on 16 vCPUs, summing to 39 min.", "r²SCAN+rVV10 single point, 22 runs (63 atoms, spin-polarised): from 53 s (9 k-points) to 7.7 min (32 k-points) on 16 vCPUs, summing to 51 min.", "r²SCAN+rVV10 single point (8 atoms, 72 k-points): 12 s on 4 vCPUs (Intel Xeon).", "r²SCAN+rVV10 relaxation in a fixed cell, 3 runs (9 k-points): from 83 s (63 atoms, 5 steps) to 8.9 min (64 atoms, 5 steps) on 16 vCPUs (Intel Xeon), summing to 13 min.", "r²SCAN+rVV10 single point (63 atoms, 9 k-points, spin-polarised): 12 min on 4 vCPUs (Intel Xeon).", "r²SCAN+rVV10 single point, 5 runs (63 atoms, spin-polarised): from 81 s (9 k-points) to 13 min (32 k-points) on 16 vCPUs (Intel Xeon), summing to 23 min.", "Together these used 34 vCPU-hours.", "Its runs, timed or not, include those on the perfect crystal, but not any shared ones behind its element's energy.", "Besides those, the learned potential PET-OMat, relaxations with an atom of another element moved into the empty site: 7 min on 16 vCPUs (AMD EPYC), for 64 vacancies at once."]}}